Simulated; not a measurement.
{"formula": "Ti5CoSn3", "space_group": "P6_3/mcm", "property": "magnetocrystalline anisotropy and orbital moments", "method": {"name": "r²SCAN with spin–orbit coupling, in the projected form, by second variation, summed by tetrahedra, without the spins' canting", "program": "dft", "known_error": "On 20 ferromagnetic metals in our tests, given their measured structures and orders, it had the measured easy direction for 16 and the anisotropy constant within a factor of two for 10, but another order can reverse its sign. r²SCAN has no unique form for spins that can tilt. On 60 random magnets with small cells, in the DFT code but with smearing, older PAW data and coarser k-meshes, the spin–orbit part in its multicollinear form, which we trust less, differed from the projected form's by a median of 21%, and had the other sign for 6."}, "notes": ["The anisotropy is for 0 K, and includes the dipolar energy. We haven't tested the orbital moments against measurements.", "An element's sites are numbered as they come in the structure.", "The remaining notes are on the crystal's structure and ground state.", "r²SCAN puts the magnetic metals Cr, Fe and Co too low in energy beside many of their compounds, so one that has been made can seem unstable, most of all where that element is among its competing phases.", "r²SCAN can give a metal moments that are too large, or that the real one lacks, and can choose the wrong order."], "values": {"anisotropy_constant_MJ_per_m3": 0.054, "anisotropy_energy_meV_per_magnetic_atom": 0.054, "easy_axis": "c", "direction_is_clear_of_the_k_point_error": true, "orbital_moments_μB": {"spins along c": {"Ti1": -0.01, "Ti2": -0.011, "Co": 0.075}, "spins along a": {"Ti1": -0.004, "Ti2": -0.009, "Co": 0.067}}}, "structure": {"cell": {"a": 8.186, "c": 5.485}, "sites": [["Ti", "4d", "1/3", "2/3", 0], ["Ti", "6g", 0.2552, 0, 0.25], ["Co", "2b", 0, 0, 0], ["Sn", "6g", 0.6095, 0, 0.25]], "relaxed_in": "r²SCAN", "starting_structure": "a calculated one from the Materials Project"}, "ground_state": {"method": "r²SCAN", "program": "dft", "energy_above_hull_meV_per_atom": 10, "magnetic_order": "ferrimagnetic"}, "notes_on_the_results": {"notes": ["Spin–orbit coupling is added to the collinear state by second variation. In r²SCAN the spin moments within atomic spheres are Ti1 −0.14, Ti2 −0.27, Co 1.69, Sn 0.04 μB.", "The easy axis is c. Spins at right angles to it, along a, cost 0.054 meV per magnetic atom more, so K = 0.054 MJ/m³, to within about 0.026 from the k-points and how they are summed.", "In meV per magnetic atom, the energy along a less that along c is made of +0.087 from spin–orbit coupling in second variation with smearing, −0.053 from removing the smearing and +0.020 from the dipolar fields between the atoms (without a sample's shape). Half the change in each element's spin–orbit energy is Ti +0.046, Co −0.005, Sn +0.057. That splits what two elements cause together equally between them, and would add up to the first part if second order were exact. The shares leave out what removing the smearing adds, so they are at best a rough guide to which element causes the anisotropy.", "Orbital moments are means over a site's atoms, projected on orthogonalised (Löwdin) atomic orbitals, in second variation, and positive where parallel to the atom's spin.", "The dipolar part is summed over the spin density of the run without spin–orbit coupling. It leaves out each atom's field on itself, taking an atom to be all the points that lie nearest to it. With touching spheres as the atoms, it would be +0.0207 meV per magnetic atom, in place of +0.0196.", "In its projected form, r²SCAN sees the spin density only along the direction that is being tested, so a tilt of the spins away from that direction has no exchange field. Symmetry lets the spins cant when they lie along some of these directions. The projected form leaves out the energy of that canting, which can exceed the whole anisotropy, and reverse its sign.", "The finest k-mesh has 1,400 points. The directions' energies are summed on it by tetrahedra, which have no smearing but converge more slowly with the k-mesh. The density, the spin and orbital moments and the elements' shares have a Gaussian smearing of 0.1 eV. The PAW data and the cutoff, of 561 eV, are the defaults of the DFT code."]}, "run_times": {"this_property": ["r²SCAN single point (18 atoms, 175 k-points, spin-polarised): 76 s on 4 vCPUs (Intel Xeon).", "NumPy and SciPy, dipolar sum over the spin density: 23 s on 4 vCPUs (Intel Xeon).", "r²SCAN single point with force-theorem magnetic anisotropy, continued from the converged state (18 atoms, 175 k-points, 1,400-point k-mesh for the non-self-consistent bands, spin-polarised): 11 min on 4 vCPUs (Intel Xeon).", "Together these used 50 vCPU-minutes."]}}